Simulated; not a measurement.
{"formula": "ScZrFe2", "space_group": "Fm-3m", "property": "relaxed structure and formation energy", "method": {"name": "r²SCAN", "program": "dft", "known_error": "On magnetic metals in our tests, it missed measured formation enthalpies by 0.08 eV per atom and volumes by 2% on average. Its competing phases and elements may have used any of our builds. Put on one zero, their energies agreed within 0.13 meV per atom in nine of ten, but about one magnetic run in fifty ended in another state."}, "notes": ["A learned potential took the relaxation's first steps, and DFT finished it. No distortion of lower symmetry was looked for, except any that an order of spins or orbitals brings, so the crystal may be unstable against one.", "The hull is built from a list of measured and predicted phases of these elements, in the same method. Most of those were relaxed by a learned potential and then loosely by DFT, which in a few left the potential's cell as it was.", "In our tests the cohesive energies of 22 transition metals missed by 0.4 eV per atom on average, and a compound carries its elements' errors in proportion.", "The states at the Fermi level are averaged over about 0.1 eV.", "The formation energy is relative to hcp Sc (ferromagnetic in r²SCAN, unlike the real metal; the moments lower that metal by about 40 meV per Sc atom), ω-Zr (lower in r²SCAN than its usual form) and ferromagnetic bcc Fe.", "Our list of phases has no other structure of this formula, so none was compared.", "r²SCAN puts the magnetic metals Cr, Fe and Co too low in energy beside many of their compounds, so one that has been made can seem unstable, most of all where that element is among its competing phases. In our tests, the formation energies of CoSb, Co₂P, Zr₂Co, HfCo₂, FeGe, FeSi and Cr₃Si lay about 0.1 to 0.2 eV per atom above measured ones, but those of Pt's alloys with Cr or Fe (CrPt₃, FePt, FePt₃ and Fe₃Pt) lay about as far below.", "r²SCAN can give a metal moments that are too large, or that the real one lacks, and can choose the wrong order."], "values": {"formation_energy_eV_per_atom": 0.044, "energy_above_hull_meV_per_atom": 205, "cohesive_energy_eV_per_atom": 4.72, "band_gap_eV": 0.0, "states_at_fermi_level_per_eV_per_atom": 1.12, "unenhanced_sommerfeld_coefficient_mJ_per_K2_per_mol_of_atoms": 2.64, "density_g_per_cm3": 6.28, "volume_Å3_per_atom": 16.39, "magnetic_order": "antiferromagnetic", "kind_of_order_is_decided_in_this_method": true, "net_moment_μB_per_formula_unit": 0.0, "dimensions_of_bonding": 3, "is_polar": false, "nearest_neighbours_Å": {"Sc–Fe": 2.77, "Zr–Fe": 2.77}, "neighbours": {"Sc": "8 Fe at 2.77 Å and 6 Zr at 3.20 Å", "Zr": "8 Fe at 2.77 Å and 6 Sc at 3.20 Å", "Fe": "4 Sc at 2.77 Å, 4 Zr at 2.77 Å and 6 Fe at 3.20 Å"}, "lowest_mixture_of_other_formulas": [{"formula": "ScZrFe4", "space_group": "F-43m", "share_of_atoms": 0.75, "formation_energy_eV_per_atom": -0.211, "structure_is_from": "the Materials Project"}, {"formula": "ScZr8", "space_group": "P6/mmm", "share_of_atoms": 0.141, "formation_energy_eV_per_atom": -0.02, "structure_is_by_analogy": true}, {"formula": "Sc", "share_of_atoms": 0.109}], "energy_above_that_mixture_meV_per_atom": 205}, "structure": {"cell": {"a": 6.401}, "sites": [["Sc", "4a", 0, 0, 0], ["Zr", "4b", 0.5, 0.5, 0.5], ["Fe", "8c", 0.25, 0.25, 0.25]], "relaxed_in": "r²SCAN", "before_relaxation": {"source": "a calculated one from the Alexandria database", "space_group": "Fm-3m", "cell": {"a": 6.277}, "sites": [["Sc", "4a", 0, 0, 0], ["Zr", "4b", 0.5, 0.5, 0.5], ["Fe", "8c", 0.25, 0.25, 0.25]]}}, "notes_on_the_results": {"notes": ["The relaxed crystal is itself among the listed phases, one built by analogy with a form of ScZrCo₂."]}, "run_times": {"relaxation_and_ground_state": ["The learned potential PET-OMat, first guess at the structure, which DFT may not use (4 atoms): 10 s on 4 vCPUs (AMD EPYC).", "r²SCAN single point, 6 runs (spin-polarised): from 5 s (4 atoms, 5×5×5 k-mesh) to 34 s (8 atoms, 432 k-points, light settings) on 4 vCPUs (AMD EPYC), summing to 81 s.", "r²SCAN relaxation, 2 runs (4 atoms, 5 steps): 13 s (9×9×9 k-mesh, spin-polarised) and 13 s (8×8×8 k-mesh) on 4 vCPUs.", "r²SCAN relaxation, 3 runs (spin-polarised): from 11 s (4 atoms, 15×15×15 k-mesh, 5 steps) to 12 s (4 atoms, 3,456 k-points, 5 steps) on 16 vCPUs (AMD EPYC), summing to 35 s.", "r²SCAN single point, 10 runs (light settings): from 6 s (4 atoms, 9×9×9 k-mesh, spin-polarised) to 34 s (8 atoms, 256 k-points, spin-polarised) on 4 vCPUs, summing to 2.5 min.", "r²SCAN single point, 2 runs (spin-polarised): 14 s (16 atoms, 216 k-points, light settings) and 25 s (8 atoms, 1,728 k-points) on 16 vCPUs (AMD EPYC).", "r²SCAN single point with band energies (8 atoms, 1,728 k-points, bands at 160 k-points, spin-polarised): 27 s on 16 vCPUs (AMD EPYC).", "Together these used 45 vCPU-minutes."]}}